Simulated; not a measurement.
{"formula": "Sr2Ag3AuSn4", "space_group": "P-4m2", "property": "plasma frequency and Fermi velocity", "method": {"name": "r²SCAN", "program": "The DFT code and BoltzTraP2 26.3.1", "known_error": "In our tests on 28 metals, its plasma frequencies missed the measured ones by 13% in the median and were mostly too high, most of all in the magnets Fe and FeSn, at 1.7 and 2.6 times the measured."}, "notes": ["BoltzTraP2 interpolated the bands from 544 irreducible k-points. The sums over the Fermi surface are at 300 K, without spin–orbit coupling. The plasma frequency is Drude's, unscreened. All electrons are taken to have one mean free path λ, which isn't calculated. Correlations that make electrons heavier are left out."], "structure": {"cell": {"a": 4.684, "c": 11.587}, "sites": [["Sr", "2g", 0, 0.5, 0.2391], ["Ag", "1a", 0, 0, 0], ["Ag", "2g", 0, 0.5, 0.6389], ["Au", "1b", 0.5, 0.5, 0], ["Sn", "1c", 0.5, 0.5, 0.5], ["Sn", "1d", 0, 0, 0.5], ["Sn", "2g", 0, 0.5, 0.872]], "relaxed_in": "r²SCAN", "starting_structure": "a calculated one from the Alexandria database"}, "values": {"plasma_frequency_eV": 5.2, "rms_fermi_velocity_1e5_m_per_s": 8.36, "resistivity_times_mean_free_path_1e-16_ohm_m2": 15.7, "lowest_plasma_frequency_eV": 4.41, "highest_plasma_frequency_eV": 5.55, "resistivity_times_mean_free_path_along_best_axis_1e-16_ohm_m2": 13.7, "resistivity_times_mean_free_path_along_worst_axis_1e-16_ohm_m2": 21.8}, "ground_state": {"method": "r²SCAN", "program": "dft", "energy_above_hull_meV_per_atom": 24, "magnetic_order": "none"}, "notes_on_the_results": {"notes": ["The plasma frequency is 5.55 eV in the ab plane and 4.41 along c, with a root mean square of 5.20. On their own k-mesh, these sums have 0.38 states per eV and atom at the Fermi level.", "The resistivity times λ is 13.7 × 10⁻¹⁶ Ω m² in the ab plane and 21.8 along c, with a harmonic mean of 15.7."]}, "run_times": {"this_property": ["r²SCAN single point with band energies (10 atoms, 196 k-points, bands at 40 k-points): 35 s on 4 vCPUs (AMD EPYC).", "r²SCAN single point with band energies, 6 runs (10 atoms, 196 k-points): from 16 s (bands at 92 k-points) to 41 s (bands at 320 k-points) on 16 vCPUs (AMD EPYC), summing to 3.1 min.", "BoltzTraP2, band interpolation and Boltzmann transport, 4 runs (10 atoms): from 8 s (6 bands, 216 irreducible k-points) to 11 s (6 bands, 544 irreducible k-points) on 4 vCPUs (AMD EPYC), summing to 37 s.", "Together these used 55 vCPU-minutes."]}}